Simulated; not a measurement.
{"formula": "Rb4Ac3BiS8", "space_group": "R-3m", "property": "spin–orbit splittings at the band edges", "method": {"name": "r²SCAN with spin–orbit coupling", "program": "dft", "known_error": "In our tests on 11 semiconductors with no atom heavier than tellurium, r²SCAN's split-off energies were typically 5% under the measured ones (in Carrier and Wei, arXiv:cond-mat/0403409), while its gaps are usually too narrow, and its spin splittings have had only one test against measurement (Sakano et al., arXiv:1205.3005)."}, "notes": ["The bands, and so the gap, were made self-consistent with spin–orbit coupling, with no atom moved.", "The crystal has an inversion, which with time reversal keeps every level twofold, so no band's spins are split.", "Coordinates of k are in the reciprocal axes of the conventional cell.", "The remaining notes are on the crystal's structure and ground state.", "Without spin–orbit coupling, the gap in r²SCAN+rVV10 of a compound of Pb, Bi or Po can be far wider than the real one, as it is in PbTe and Bi₂Te₃.", "With spin–orbit coupling a gap in r²SCAN+rVV10 is usually too narrow, so it needn't be nearer the real one than the gap without."], "values": {"r²SCAN_gap_without_the_coupling_eV": 3.1, "r²SCAN_gap_with_the_coupling_eV": 2.53, "valence_top_at": "near k = (0.4, 0.21, 0.5)", "conduction_bottom_at": "zone-boundary point k = (0, 0, 1.5)", "valence_spin_splitting_meV": 0, "valence_spin_splitting_coefficient_α_eV_Å": 0, "conduction_spin_splitting_meV": 0, "conduction_spin_splitting_coefficient_α_eV_Å": 0}, "structure": {"cell": {"a": 8.722, "c": 22.906}, "sites": [["Rb", "3a", 0, 0, 0], ["Rb", "9e", 0.5, 0, 0], ["Bi", "3b", 0, 0, 0.5], ["Ac", "9d", 0.5, 0, 0.5], ["S", "6c", 0, 0, 0.2364], ["S", "18h", 0.1615, 0.8385, 0.5684]], "relaxed_in": "r²SCAN+rVV10", "starting_structure": "a calculated one from the Alexandria database"}, "ground_state": {"method": "r²SCAN+rVV10", "program": "dft", "energy_above_hull_meV_per_atom": 7, "magnetic_order": "none"}, "notes_on_the_results": {"notes": ["Without the coupling, neither edge is a threefold level that lies clear of the other bands, so no split-off energy is given."]}, "run_times": {"this_property": ["r²SCAN single point, 2 runs (16 atoms): 21 s (25 k-points) and 45 s (108 k-points) on 4 vCPUs (Intel Xeon).", "r²SCAN single point with band energies, 2 runs (16 atoms, 25 k-points): 17 s (bands at 45 k-points) and 18 s (bands at 37 k-points) on 16 vCPUs (Intel Xeon).", "r²SCAN single point with band energies (16 atoms, 25 k-points, bands at 7 k-points): 27 s on 4 vCPUs (Intel Xeon).", "r²SCAN+SOC single point with band energies (16 atoms, 25 k-points, with a search for the band edges over many further k-points): 9.1 min on 16 vCPUs (Intel Xeon).", "Together these used 2.7 vCPU-hours."]}}